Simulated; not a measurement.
{"formula": "Ba2Ca(BO3)2", "space_group": "C2/m", "property": "point defect", "of": {"defect": "O vacancy", "site": ["O", "8j", 0.0176, 0.2805, 0.2733]}, "method": {"name": "r²SCAN supercell at one k-point, searched from several starting structures in PBEsol, corrected for its size, and set against HSE06's band edges", "program": "VASP 6.6.1, with our DFT code for the band edges and the permittivity, and pydefect 0.10.1 for the correction", "known_error": "Seven anion vacancies' levels were 0.6 eV from measured ones on average; formation energies were 0.5 eV off for Schottky and Frenkel pairs, nearly all in halides, and a like calculation of neutral oxygen vacancies was 0.8 eV off."}, "notes": ["The remaining notes are on the crystal's structure and ground state.", "The gap in r²SCAN is typically 20 to 30% too narrow, by our tests."], "caution": "Some of these results are doubtful; see the notes after them.", "values": {"host_band_gap_eV": 5.9, "stable_charges": [2, 1, 0, -1], "transition_levels": [{"charges": "+2/+1", "above_valence_band_eV": 2.77, "below_conduction_band_eV": 3.12}, {"charges": "+1/0", "above_valence_band_eV": 3.35, "below_conduction_band_eV": 2.54}, {"charges": "0/-1", "above_valence_band_eV": 5.51, "below_conduction_band_eV": 0.39}], "formation_energy_with_fermi_level_at_valence_band_top_eV": {"+2": -4.63, "+1": -1.86, "0": 1.49, "-1": 7.0, "-2": 13.04}, "formation_energy_with_fermi_level_in_mid_gap_eV": 1.09, "growth_for_these_energies": {"favours_the_defect": "most", "chemical_potentials_from_elements_at_0_K_eV": {"O": -5.14}, "in_equilibrium_with": ["solid Ba₃(BO₃)₂ from our own calculations", "solid BaB₆ from the Materials Project", "solid CaO from the Materials Project"]}, "opposite_growth": {"chemical_potentials_from_elements_at_0_K_eV": {"O": -1.1}, "in_equilibrium_with": ["O₂ gas at 1000 K and 1 bar"], "adds_to_formation_energy_eV": 4.04}, "unpaired_electrons": {"+2": 0, "+1": 1, "0": 0, "-1": 1}, "capture_of_a_carrier": {"charge_before": 2, "captures": "electron", "zero_phonon_line_eV": 3.12, "relaxation_energy_eV": 1.76, "mean_phonon_energy_meV": null, "huang_rhys_factor": null, "classical_barrier_to_nonradiative_capture_eV": null, "emission_peak_if_radiative_eV": 1.36, "emission_width_at_300_K_eV": 0.8}}, "structure": {"cell": {"a": 9.674, "b": 5.446, "c": 6.64, "beta": 119.52}, "sites": [["Ba", "4i", 0.2115, 0, 0.6843], ["Ca", "2a", 0, 0, 0], ["B", "4i", 0.4371, 0, 0.2449], ["O", "4i", 0.2771, 0, 0.1763], ["O", "8j", 0.0176, 0.2805, 0.2733]], "relaxed_in": "r²SCAN", "starting_structure": "a measured one from the Crystallography Open Database"}, "ground_state": {"method": "r²SCAN", "program": "our DFT code", "energy_above_hull_meV_per_atom": 0, "magnetic_order": "none"}, "notes_on_the_results": {"notes": ["Charges from +2 to −2 were calculated, in a supercell of 66 atoms whose images lie 9.7 Å apart. There, at one mean-value k-point, away from Γ, VASP relaxed ten defect structures with PBEsol, and then, with r²SCAN, the best at each charge that the defect held. A relaxation stops, often at its first step in the second functional, once it is predicted to gain under 4 meV more in the first or 8 meV in the second, and that gain is counted. One that runs out of steps may have up to 50 meV left. The size correction (after Kumagai and Oba) uses a static permittivity of 10.9 to 13.0 by axis. Of two sites it is on the one that is lowest at a charge of +2, by 0.08 eV in PBEsol. Its other charges were started only there, and on another site its levels may differ.", "Aligned by the mean electrostatic potential, HSE06's valence-band top lies 0.82 eV below r²SCAN's, and its conduction-band bottom 0.34 eV above r²SCAN's, whose gap is 4.73 eV with the supercell's settings. Unless it is said below, a deep level stays put while those edges move, so its depth changes by that edge's shift.", "At a charge of +2, its nearest B (at first 1.39 Å away) moves about 0.45 Å outwards. At a charge of +1, with one unpaired electron and 80% of the atoms' spin on one B and two O, one O atom nearby moves 2.4 Å, into the empty site (so that the vacancy is then on that atom's site), and then has 1 B at 1.33 Å. At a charge of 0, its nearest B (at first 1.39 Å away) moves about 0.1 Å inwards. At a charge of −1, with one unpaired electron and 72% of the atoms' spin on four Ba, one B and one O, its nearest B (at first 1.39 Å away) moves about 0.05 Å inwards.", "At a charge of +2 the defect can capture an electron from the conduction-band bottom, which frees 3.12 eV. The atoms then rearrange, by 10.3 amu^½ Å in mass-weighted distance, and give 1.76 eV to phonons, so the emission peaks at 1.36 eV. Of that relaxation, 0.48 eV is the correction for the cell's size, mostly for the ions' polarisation beyond it. The motion and its forces are only those within the cell. An atom moves by 1.5 Å or more, so that distance is too long if a like site lies nearer. By the forces that set off that motion, the phonons' mean energy is 48 meV, and so the Huang–Rhys factor is 37. That makes the band 0.68 eV wide at half its height in the cold, and 0.80 eV at 300 K. The two states' parabolas cross 0.26 eV up, which is the classical barrier to capture without light. Any error in HSE06's gap passes into these energies. One pair of parabolas doesn't describe so long a move, so the phonons' energy, the Huang–Rhys factor and the barrier can't be trusted. In our tests in GaN, this method's emission peaks were 0.15 to 0.9 eV too low.", "O₂ is taken as no richer than at 1000 K and 1 bar, and all else is at 0 K. With the Fermi level less than 2.32 eV above the valence-band top its energy is below zero, so it would form until it had pushed the Fermi level back.", "At a charge of +1 the vacancy has moved from the site that is named to a neighbouring one, which may be of another kind. Only the nearest neighbours are listed, so longer bonds may be left out. HSE06 often makes so wide a gap too narrow, by a few tenths of an eV or, in the widest, by over 2 eV, so levels may lie further from one edge or both than is given, and one just inside the true gap may be missed. The edges' error also passes into the formation energies of charged states, and of those with a shallow or localised carrier."]}, "run_times": {"this_property": ["Our DFT code, r²SCAN single point (11 atoms, 60 k-points): 13 s on 4 vCPUs (AMD EPYC).", "Our DFT code, HSE06 single point (11 atoms, 36 k-points): 19 s on 16 vCPUs (AMD EPYC).", "Our DFT code, r²SCAN single point with band energies (11 atoms, 135 k-points, bands at 4 k-points): 17 s on 4 vCPUs (AMD EPYC).", "Our DFT code, r²SCAN DFPT Γ-point phonons, permittivity and Born charges with their ground state (11 atoms, 60 k-points, further k-points of its own for the field's response): 18 s on 16 vCPUs (AMD EPYC).", "pydefect, finite-size charge corrections, 16 runs: 2 to 3 s each on 4 vCPUs (AMD EPYC), summing to 37 s.", "Its runs, timed or not, include those on the perfect crystal, and any on an element, but not those behind its hull of competing phases."]}}